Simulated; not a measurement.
{"formula": "Ba4PbCl10", "space_group": "R-3m", "property": "lattice thermal conductivity", "of": {"temperature_K": 300}, "method": {"name": "the phonons' Boltzmann equation with three-phonon, four-phonon and isotope scattering, and wave-like tunnelling between branches, on forces from r²SCAN+rVV10", "program": "The DFT code, phono3py 4.13 and FourPhonon 1.3, with our own scripts for the force constants", "known_error": "In our tests near 300 K, some in PBEsol, crystals that were too anharmonic for this method or had imaginary modes came out at 0.3 to 4 times the measured value."}, "notes": ["The crystal is taken as perfectly ordered, and any mixing of its elements on one kind of site, as in a solid solution, would usually lower the conductivity, and greatly if their masses differ widely.", "An element's sites are numbered in the order in which the structure lists them.", "Wavevectors q are in the reciprocal axes of the conventional cell.", "The vibrations are calculated without spin–orbit coupling, which can shift them with such heavy atoms.", "The remaining notes are on the crystal's structure and ground state.", "Without spin–orbit coupling, the gap in r²SCAN+rVV10 of a halide of Tl or Pb is typically about 10% too narrow.", "With spin–orbit coupling a gap in r²SCAN+rVV10 is usually too narrow, so it needn't be nearer the real one than the gap without."], "caution": "Some of these results are doubtful; see the notes after them.", "values": {"conductivity_W_per_m_K": null}, "structure": {"cell": {"a": 5.117, "c": 62.314}, "sites": [["Ba", "6c", 0, 0, 0.2007], ["Ba", "6c", 0, 0, 0.3978], ["Pb", "3a", 0, 0, 0], ["Cl", "6c", 0, 0, 0.0474], ["Cl", "6c", 0, 0, 0.1499], ["Cl", "6c", 0, 0, 0.2516], ["Cl", "6c", 0, 0, 0.3474], ["Cl", "6c", 0, 0, 0.4487]], "relaxed_in": "r²SCAN+rVV10", "starting_structure": "a calculated one, made by putting other elements into a structure from the Materials Project or the Crystallography Open Database and relaxing it with the learned potential PET-OMat"}, "ground_state": {"method": "r²SCAN+rVV10", "program": "dft", "energy_above_hull_meV_per_atom": 22, "magnetic_order": "none"}, "notes_on_the_results": {"notes": ["The conductivity isn't settled, since at 300 K the calculated widths of its phonons are on average 16.7% of their frequencies, counting none as over 100%, and we trust this perturbation theory only up to 8%. Without four-phonon scattering, whose calculated rates are unsure once they are so high, the mean width would be 9.1%. The fitted force constants give no imaginary phonon.", "The solution itself came to 0.62 W/(m K), as a mean over directions. That and the figures below may be far off, and count as no values. In our tests, crystals that were too anharmonic mostly came out at 0.4 to 0.9 times their measured conductivities, but CuI at 4 times. The force constants were fitted to the forces in 84 randomly displaced supercells, with Born charges found by perturbation theory with r²SCAN.", "By direction, the solution came to 0.64 W/(m K) in the plane of a and b, and 0.58 along c.", "The heat capacity is 1.28 MJ/(m³ K). In displacements as large as classical thermal motion's, the cubic forces are 26% of the harmonic ones. The strongest bonds set that figure, which says little of a loosely held atom. Over all the modes, most of which carry little heat, the phonons' widths are on average 16.7% of their frequencies, and would be 9.1% without four-phonon scattering. Four-phonon collisions make 31% of the scattering of those that carry the heat.", "Half of the heat is carried by phonons below 54 cm⁻¹, and nine tenths below 151, in a spectrum that reaches 209. Half is carried by free paths of over 1.7 nm, in modes that hold 4.2% of the heat capacity. Half is carried by phonons that are faster than 1.6 km/s, and half by those that live longer than 1.1 ps. These medians follow whichever modes still carry the heat, so more scattering can raise them.", "By frequency, in steps of 20 cm⁻¹ from zero, the shares of the heat are 22, 13, 20, 11, 3, 4, 11, 10 and 3%, with 3% above 180. By branch, counted from the lowest at each wavevector, the first 6 carry 4, 21, 6, 6, 4 and 4%, and the other 39 together 56%.", "These are the 8 modes with the largest shares of the heat on this mesh of 507 wavevectors, each with its number of equivalent wavevectors, its frequency, speed and lifetime, and their joint share: branch 2 at q = (1/13, 0, 0), ×6, 12 cm⁻¹, 2.1 km/s, 47 ps, 10.8%; branch 3 at q = (0, 0, 1), a wave that triples the cell, ×2, 19 cm⁻¹, 3.5 km/s, 10 ps, 2.5%; branch 2 at q = (1/13, 0, 1), ×6, 13 cm⁻¹, 1.6 km/s, 19 ps, 2.4%; branch 2 at q = (0, 0, 1), a wave that triples the cell, ×2, 11 cm⁻¹, 1.9 km/s, 34 ps, 2.3%; branch 1 at q = (0, 0, 1), a wave that triples the cell, ×2, 11 cm⁻¹, 1.9 km/s, 34 ps, 2.3%; branch 7 at q = (1/13, 1/13, 1), ×12, 43 cm⁻¹, 2.7 km/s, 3.3 ps, 1.8%; branch 2 at q = (1/13, 1/13, 1), ×12, 20 cm⁻¹, 1.8 km/s, 5.5 ps, 1.3%; branch 11 at q = (1/13, 1/13, 1), ×12, 54 cm⁻¹, 3.0 km/s, 2.1 ps, 1.3%. The modes nearest Γ also stand for the longer waves that the mesh misses, so their shares, and those of the lowest frequencies, depend on the mesh. The four-phonon rates are sampled at random, so the lifetime and share of a mode that is scattered mostly that way can be far off.", "It would be 39% higher without four-phonon scattering, 1% higher with one isotope of each element, and the same by relaxation times, which treat every collision as resisting the flow. Tunnelling between modes gives 44% of it, or 0.28 W/(m K), which is left out of the shares of the heat above. Our own correction for the longest sound waves, which phono3py's mesh samples poorly, gives 5% of the conductivity. In grains of 100 nm, whose walls scatter every phonon, it is 0.58 W/(m K), or 94% as much. That includes 0.28 W/(m K) of tunnelling, which was calculated again with the walls' scattering added to the modes' widths. Of the heat in those grains, tunnelling aside, half is carried below 60 cm⁻¹ and nine tenths below 154, and the lowest three branches carry 23%. With tunnelling, the conductivity within such a grain is 0.60 W/(m K) along a, 0.60 along b and 0.53 along c. Tunnelling isn't calculated again for the mean values without four-phonon scattering and with one isotope of each element, but is held at 0.28 W/(m K).", "By the fitted force constants, the lowest optical mode at Γ is 22 cm⁻¹, moving the atoms mostly perpendicular to c, with 76% of its kinetic energy on Pb and 17% on Ba (15% on Ba1); and the lowest mode of the waves that double the cell, at q = (0, 1/2, 1), is 11 cm⁻¹, moving the atoms mostly perpendicular to c, with 100% of its kinetic energy on Pb. Under 40 cm⁻¹ the fit can be off by tens of cm⁻¹, and can hide a weak instability. A mode can be low because its atoms are heavy, so these shares needn't show which atom is held most loosely.", "At 300 K its phonons are strongly damped. Heat then also shifts their frequencies, which is left out, and can change the value by a third or more.", "A separate calculation of its harmonic spectrum, by frozen waves, found no imaginary mode at its own wavevectors."]}, "run_times": {"this_property": ["Drawing of randomly displaced supercells: 1 s on 4 vCPUs (AMD EPYC).", "r²SCAN+rVV10 single point, 88 runs: from 5 s (45 atoms, 3 k-points) to 32 s (60 atoms, 4 k-points) on 16 vCPUs, summing to 22 min.", "r²SCAN DFPT permittivity and Born charges with their ground state (15 atoms, 25 k-points, further k-points of its own for the field's response): 31 s on 16 vCPUs (Intel Xeon).", "phono3py and FourPhonon, phonon Boltzmann transport with three-phonon scattering and randomly sampled four-phonon processes, after a fit of force constants to given forces (15 atoms, 507 three-phonon q-points): 3.0 min on 16 vCPUs (AMD EPYC).", "Together these used 6.9 vCPU-hours."]}}